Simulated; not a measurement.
{"property": "migration barrier of a dopant or an impurity", "host": "MgO", "host_structure": "rock-salt", "guest": "Zn", "defect": "interstitial Zn", "charge": 0, "unpaired_electrons": 0, "choice_of_charge": "A rough first look in r²SCAN tried the charges +2 and 0. This one was taken as the lowest of those over part of the gap. It needn't be the stable one at a given Fermi level.", "definition": "The highest point of the lowest path that was found on which the guest can travel without end in at least one direction, counted from the defect's lowest form (a form is a relaxed local minimum), at a fixed charge and spin. As for diffusion in equilibrium, the path needn't pass through that form, though a guest that starts there has to get out of it first. The guest may take a host atom's site while that atom stays beside it (within 3.3 Å for the lowest form, unless the path has a lower one, and about 4.7 Å on the way, or 0.3 Å more in the larger cell). It leaves out the energy to form the defect, and any trapping at others.", "method": "Plane-wave PAW DFT in our DFT code, on the host's r²SCAN lattice, with the supercell fixed and all atoms free. Forms were relaxed from many starts and joined by climbing-image elastic bands, in r²SCAN at 420 eV, in 128 sites with one mean-value k-point. The search then went on from its low forms and hops in 250 sites with the Γ point. In all it took 83 relaxations and 56 bands in r²SCAN. r²SCAN's barrier is from single points on the deciding structures, at 520 eV with one mean-value k-point. HSE06's adds to each of those the change from r²SCAN to HSE06 in the 128-site cell, where both relaxed the forms and the bands. HSE06 had no search of its own. The barrier has no spin polarisation. Single points at 420 eV, with the searches' k-points, then tested the lowest form and the highest saddle against r²SCAN's triplet and, if that lay under 2.5 eV above, against a start with opposite spins. Warnings about magnetism can come from those. There is no zero-point, thermal, spin–orbit or added dispersion term.", "known_errors": "Against measured barriers of interstitials, r²SCAN missed 13 in covalent semiconductors, mostly silicon, by 0.11 eV on average (at worst 0.75 too low); 5 of H, Li and He in TiO₂, SnO₂ and In₂O₃ by 0.42 eV on average (at worst 1.15 too low); and 10 loosely measured ones, most in nitrides, by 0.43 eV on average (at worst 1.15 too low). HSE06 did about as well. None was of a halogen or in HfO₂, ZrO₂ or Al₂O₃, and a measured barrier can include trapping or be along a harder direction. The search can miss a lower form or path. A second one, with other random starts and twice the effort, moved 3 of 97 barriers by over 0.1 eV. VASP, on the same structures, came within 0.02 eV of 18 r²SCAN barriers of closed-shell defects in hosts with a gap, on average, and 0.11 at worst.", "migration_barrier_eV": {"r2SCAN": 0.87, "HSE06": 0.87}, "r2SCAN_barrier_is_for_travel": "in all three dimensions", "directions": {"about": "These are r²SCAN's as relaxed, and those by extent count from form A. Directions and planes are in the conventional cell, and stand for their equivalents, which together may span more dimensions than one path does. All but the lowest had a lighter search, and so are upper bounds.", "r2SCAN_barriers_by_extent_of_travel_eV": {"in all three dimensions": 0.89}}, "path": {"about": "Structures and energies here are r²SCAN's as relaxed, before the final single points, and energies count from form A. A letter stands for all of a form's copies by symmetry, and a hop may be taken either way. Up to five of the lowest forms are listed, with those on the path. Other atoms than those named may lie well off their sites.", "forms": {"A": {"r2SCAN_energy_eV": 0.0, "is": "Zn 0.8 Å from a site of Mg, with a displaced Mg atom 2.1 Å from it. Nearest to the guest are 3 O at 1.98 to 1.99 Å and 1 Mg at 2.12 Å."}, "B": {"r2SCAN_energy_eV": 0.47, "is": "Zn on a site of O, with a displaced O atom 1.7 Å from it. Nearest to the guest are 1 O at 1.71 Å."}, "C": {"r2SCAN_energy_eV": 0.63, "is": "Zn between the sites. Nearest to the guest are 4 O at 2.12 Å and 4 Mg at 2.23 Å."}}, "hops": [{"hop": 1, "between": ["A", "B"], "largest_moves": "Zn by 1.7 Å, O by 1.2 Å and Mg by 1.1 Å", "r2SCAN_energies_along_it_eV": [0.0, 0.23, 0.67, 0.89, 0.69, 0.47], "is_the_highest": true}], "a_sequence_of_hops_that_repeats": [1, 1], "at_the_highest_saddle": "Nearest to the guest are 1 O at 1.74 Å and 1 Mg at 2.09 Å."}, "r2SCAN_as_relaxed_by_sites_in_the_supercell_eV": {"128": 0.94, "250": 0.89, "128, for the larger cell's form and saddle": 0.95}, "structures": {"about": "The cells are the host's r²SCAN ones. The atoms are those within 4.5 Å of the guest, in Å from it, as r²SCAN relaxed them. The saddle needn't lie beside the lowest form.", "space_group": "Fm-3m (225)", "conventional_cell_ang": [[4.204, 0.0, 0.0], [0.0, 4.204, 0.0], [0.0, 0.0, 4.204]], "supercell_ang": [[0.0, 10.511, 10.511], [10.511, 0.0, 10.511], [10.511, 10.511, 0.0]], "lowest_form": ["Zn 0.00 0.00 0.00", "O -1.89 0.42 0.42", "O 0.42 -1.90 0.42", "O 0.42 0.42 -1.90", "Mg 1.23 1.23 1.22", "Mg -1.73 -1.73 0.49", "Mg -1.73 0.49 -1.73", "Mg 0.49 -1.73 -1.73", "O -1.64 -1.64 -1.64", "O 0.58 0.57 2.86", "O 0.57 2.86 0.57", "O 2.87 0.57 0.57", "Mg -1.58 2.55 0.48", "Mg 0.49 -1.58 2.55", "Mg -1.58 0.49 2.55", "Mg 0.49 2.55 -1.58", "Mg 2.55 0.49 -1.58", "Mg 2.56 -1.58 0.48", "O -1.61 -1.61 2.58", "O -1.61 2.58 -1.61", "O 2.59 -1.61 -1.61", "Mg -3.81 0.48 0.48", "Mg 0.48 -3.81 0.48", "Mg 0.48 0.48 -3.81", "Mg 0.42 2.79 2.79", "Mg 2.79 0.41 2.79", "Mg 2.79 2.79 0.41", "O -1.60 2.60 2.60", "O 2.60 -1.61 2.60", "O 2.60 2.60 -1.61", "O -3.77 -1.66 0.48", "O -1.66 -3.77 0.48", "O -3.77 0.49 -1.66", "O 0.49 -3.77 -1.66", "O -1.66 0.49 -3.77", "O 0.49 -1.66 -3.77", "Mg -3.74 -1.63 -1.63", "Mg -1.62 -3.74 -1.63", "Mg -1.62 -1.63 -3.74", "O 2.56 2.56 2.56"], "highest_saddle": ["Zn 0.00 0.00 0.00", "O 1.59 0.51 -0.51", "Mg -1.88 -0.64 0.64", "O -1.26 -0.19 -1.95", "O -1.26 1.95 0.19", "Mg 0.98 -0.19 -2.19", "Mg 0.98 2.19 0.19", "Mg 0.76 -2.40 0.22", "Mg 0.76 -0.22 2.40", "O -1.48 -2.49 0.24", "O -1.48 -0.24 2.49", "Mg -1.26 1.91 -1.91", "O 0.76 2.09 -2.09", "O 0.81 -2.29 -1.91", "O 0.81 1.91 2.29", "Mg 3.09 -0.24 0.24", "Mg -1.30 -2.28 -1.89", "Mg -1.30 1.89 2.28", "O 0.77 -2.33 2.33", "O -3.60 -0.20 0.20", "Mg -1.32 -2.41 2.41", "O 2.89 -2.29 0.20", "O 2.89 -0.20 2.29", "O 3.08 -0.28 -2.15", "O 3.08 2.15 0.28", "Mg 2.86 1.85 -1.85", "Mg -3.41 -0.19 -1.91", "Mg -3.41 1.91 0.19", "Mg 2.93 -2.29 -1.94", "Mg 2.93 1.94 2.30", "O 0.81 -0.20 -4.11", "O 0.81 4.11 0.20", "Mg -1.30 -0.18 -4.03", "Mg -1.30 4.03 0.18", "Mg -3.56 -2.45 0.17", "Mg -3.56 -0.17 2.45", "O -3.40 1.90 -1.90", "Mg 2.89 -2.30 2.30", "O 0.78 -4.42 0.20", "O 0.78 -0.20 4.42"]}, "warnings_in_any_run_including_those_set_aside": {"cutoff_below_recommended": "The cutoff of 420 eV is below the recommended 500 eV.", "neb_end_point": "The first end point is at least 0.414 eV higher than another geometry on the same side of the energy maximum, so the barrier from this end point is underestimated.", "lost_moment": "An atom or the cell lost its initial magnetic moment."}, "run_times": ["a first look at one charge, with several r²SCAN relaxations side by side, in our DFT code (129 atoms): 164 s on 16 vCPUs (AMD EPYC).", "a stretch of the search, which is many r²SCAN relaxations and elastic bands, in our DFT code, 3 runs (129 to 251 atoms): 993 to 6,760 s each on 16 vCPUs (AMD EPYC).", "r²SCAN single point, in our DFT code, 2 runs (129 atoms): 25 to 28 s each on 16 vCPUs (AMD EPYC).", "r²SCAN single point, at the higher cutoff and on the finer mesh, in our DFT code, 4 runs (251 atoms): 44 to 57 s each on 16 vCPUs (AMD EPYC).", "relaxations in r²SCAN and then in HSE06, in our DFT code (129 atoms): 109 s on 16 vCPUs (AMD EPYC).", "elastic bands in r²SCAN and then in HSE06, with their ends' relaxations, in our DFT code, 3 runs (129 atoms): 391 to 629 s each on 16 vCPUs (AMD EPYC).", "HSE06 single point, in our DFT code (129 atoms): 76 s on 16 vCPUs (AMD EPYC).", "r²SCAN single points that test a closed shell against spin-polarised states, in our DFT code (251 atoms): 196 s on 16 vCPUs (AMD EPYC).", "r²SCAN and HSE06 single points that test a closed shell against spin-polarised states, in our DFT code, 2 runs (129 atoms): 293 to 320 s each on 16 vCPUs (AMD EPYC)."]}